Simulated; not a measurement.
{"formula": "Pb5SeS4", "space_group": "C2/m", "property": "relaxed structure and formation energy", "method": {"name": "r²SCAN+rVV10", "program": "dft"}, "notes": ["A learned potential took the relaxation's first steps, and DFT finished it. No distortion of lower symmetry was looked for, except any that an order of spins or orbitals brings, so the crystal may be unstable against one.", "The values with spin–orbit coupling rest on a further run, with no atom moved. All the others leave it out. In our tests on four compounds of Pb, formation energies lay 0.12 eV per atom below measured enthalpies on average without the coupling, and 0.03 below with it.", "The hull is built from a list of measured and predicted phases of these elements, in the same method. Most of those were relaxed by a learned potential and then loosely by DFT, which in a few left the potential's cell as it was.", "Without spin–orbit coupling, which lowers free atoms of Tl, Pb, Bi and Po, the cohesive energy is too high.", "A label such as Pb1 counts that element's sites, in the structure's order.", "The formation energy is relative to fcc Pb, trigonal Se and orthorhombic S₈.", "Our list of phases has no other structure of this formula, so none was compared.", "Its two gaps alone don't show whether spin–orbit coupling has inverted the bands.", "Without spin–orbit coupling, the gap in r²SCAN+rVV10 of a compound of Pb, Bi or Po can be far wider than the real one, as it is in PbTe and Bi₂Te₃.", "With spin–orbit coupling a gap in r²SCAN+rVV10 is usually too narrow, unless the bands are inverted, so it needn't be nearer the real one than the gap without."], "caution": "Some of these results are doubtful; see the notes after them.", "values": {"formation_energy_eV_per_atom": -0.667, "energy_above_hull_meV_per_atom": 3, "cohesive_energy_eV_per_atom": 3.72, "band_gap_eV": 0.58, "gap_is_direct": true, "least_direct_gap_eV": 0.58, "density_g_per_cm3": 7.72, "volume_Å3_per_atom": 26.75, "magnetic_order": "none", "formation_energy_with_spin_orbit_eV_per_atom": -0.551, "band_gap_with_spin_orbit_eV": 0.09, "least_direct_gap_with_spin_orbit_eV": 0.09, "dimensions_of_bonding": 3, "is_polar": false, "nearest_neighbours_Å": {"Pb–S": 2.96, "Pb–Se": 3.03}, "neighbours": {"Pb1": "6 S at 2.98 Å [PbS₆ octahedron]", "Pb2": "5 S (2 at 2.97, 1 at 2.98 and 2 at 2.99 Å) and 1 Se at 3.03 Å [PbS₅Se octahedron]", "Pb3": "4 S (1 at 2.96, 2 at 2.97 and 1 at 3.01 Å) and 2 Se at 3.05 Å [PbS₄Se₂ octahedron]", "Se": "6 Pb (2 at 3.03 and 4 at 3.05 Å)", "S1": "6 Pb (4 at 2.97, 1 at 2.98 and 1 at 3.01 Å)", "S2": "6 Pb (1 at 2.96, 3 at 2.98 and 2 at 2.99 Å)"}, "lowest_mixture_of_other_formulas": [{"formula": "PbS", "space_group": "Fm-3m", "share_of_atoms": 0.8, "formation_energy_eV_per_atom": -0.671, "structure_is_from": "the Materials Project"}, {"formula": "PbSe", "space_group": "Fm-3m", "share_of_atoms": 0.2, "formation_energy_eV_per_atom": -0.669, "structure_is_from": "the Materials Project"}], "energy_above_that_mixture_meV_per_atom": 3}, "structure": {"cell": {"a": 14.025, "b": 4.229, "c": 10.361, "beta": 119.49}, "sites": [["Pb", "2a", 0, 0, 0], ["Pb", "4i", 0.2021, 0, 0.8051], ["Pb", "4i", 0.3967, 0, 0.6044], ["Se", "2c", 0, 0, 0.5], ["S", "4i", 0.2016, 0, 0.2967], ["S", "4i", 0.4027, 0, 0.1023]], "relaxed_in": "r²SCAN+rVV10", "before_relaxation": {"source": "a calculated one from the Alexandria database", "space_group": "C2/m", "cell": {"a": 14.168, "b": 4.27, "c": 10.467, "beta": 119.49}, "sites": [["Pb", "2a", 0, 0, 0], ["Pb", "4i", 0.2022, 0, 0.805], ["Pb", "4i", 0.3968, 0, 0.6047], ["Se", "2c", 0, 0, 0.5], ["S", "4i", 0.2016, 0, 0.297], ["S", "4i", 0.4024, 0, 0.1019]]}}, "notes_on_the_results": {"notes": ["With a gap as narrow as this crystal's, r²SCAN+rVV10 can put the wrong valley lowest, as it does in Ge.", "Through its 6 S, Pb1 shares edges with 12 Pb, and corners with 6 Pb (Pb–S–Pb 177 to 178°). Through its 1 Se and 5 S, Pb2 shares edges with 12 Pb, and corners with 6 Pb (Pb–S/Se–Pb 178 to 180°). Through its 2 Se and 4 S, Pb3 shares edges with 12 Pb, and corners with 6 Pb (Pb–S/Se–Pb 177 to 180°).", "The relaxed crystal is itself among the listed phases, one from Alexandria.", "No moments survive from a start with parallel spins.", "The band gap is direct, at the zone-boundary point k = (1, 0, −0.5). The conduction bands are as low at the zone-boundary point k = (0.5, 0.5, −0.5), to within 0.01 eV. Here k is in the reciprocal axes of the conventional cell."], "on_the_method": {"known_error": "On compounds with a large volume per atom in our tests, it missed measured formation enthalpies by 0.06 eV per atom and volumes by 1.7% on average. Its competing phases and elements may have used any of our builds. Put on one zero, their energies agreed within 0.13 meV per atom in nine of ten, but about one magnetic run in fifty ended in another state."}}, "run_times": {"relaxation_and_ground_state": ["The learned potential PET-MAD, first guess at the structure, which DFT may not use (10 atoms): 10 s on 4 vCPUs (AMD EPYC).", "r²SCAN+rVV10 single point, 2 runs (10 atoms): 12 s (36 k-points, spin-polarised) and 15 s (48 k-points) on 4 vCPUs.", "r²SCAN+rVV10 relaxation, 2 runs (10 atoms): 8 s (144 k-points, 4 steps) and 10 s (36 k-points, 5 steps) on 16 vCPUs.", "r²SCAN+rVV10 single point with band energies, 2 runs (10 atoms, 108 k-points): 6 s (bands at 34 k-points) and 12 s (bands at 140 k-points) on 16 vCPUs (AMD EPYC).", "r²SCAN+rVV10+SOC single point with band energies, 2 runs (10 atoms, 48 k-points): 7 s (bands at 7 k-points) and 11 s (with a search for the band edges over many further k-points) on 16 vCPUs (AMD EPYC).", "Together these used 17 vCPU-minutes."]}}